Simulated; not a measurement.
{"formula": "Ba2CaCl6", "space_group": "Immm", "property": "relaxed structure and formation energy", "method": {"name": "r²SCAN+rVV10", "program": "dft"}, "notes": ["A learned potential took the relaxation's first steps, and DFT finished it. No distortion of lower symmetry was looked for, except any that an order of spins or orbitals brings, so the crystal may be unstable against one.", "The hull is built from a list of measured and predicted phases of these elements, in the same method. Most of those were relaxed by a learned potential and then loosely by DFT, which in a few left the potential's cell as it was.", "A label such as Cl1 counts that element's sites, in the structure's order.", "The formation energy is relative to bcc Ba, fcc Ca and Cl₂ molecules.", "The gap of a halide in r²SCAN+rVV10 is typically 25 to 35% too narrow, by our tests."], "structure": {"cell": {"a": 5.041, "b": 7.127, "c": 14.874}, "sites": [["Ba", "4i", 0, 0, 0.3358], ["Ca", "2a", 0, 0, 0], ["Cl", "4h", 0, 0.2711, 0.5], ["Cl", "8l", 0, 0.2399, 0.1577]], "relaxed_in": "r²SCAN+rVV10", "before_relaxation": {"source": "a calculated one from the Alexandria database", "space_group": "Immm", "cell": {"a": 5.136, "b": 7.213, "c": 15.106}, "sites": [["Ba", "4i", 0, 0, 0.3355], ["Ca", "2a", 0, 0, 0], ["Cl", "4h", 0, 0.2714, 0.5], ["Cl", "8l", 0, 0.2401, 0.1573]]}}, "values": {"formation_energy_eV_per_atom": -2.911, "energy_above_hull_meV_per_atom": 45, "cohesive_energy_eV_per_atom": 4.53, "band_gap_eV": 5.61, "gap_is_direct": true, "least_direct_gap_eV": 5.61, "density_g_per_cm3": 3.28, "volume_Å3_per_atom": 29.69, "magnetic_order": "none", "dimensions_of_bonding": 3, "is_polar": false, "nearest_neighbours_Å": {"Ca–Cl": 2.9, "Ba–Cl": 3.11}, "neighbours": {"Ba": "8 Cl (2 at 3.11, 4 at 3.13 and 2 at 3.15 Å) [BaCl₈ cube]", "Ca": "8 Cl (4 at 2.90 and 4 at 3.00 Å) [CaCl₈ cube]", "Cl1": "2 Ca at 3.00 Å and 2 Ba at 3.11 Å", "Cl2": "1 Ca at 2.90 Å and 3 Ba (2 at 3.13 and 1 at 3.15 Å)"}, "lowest_mixture_of_other_formulas": [{"formula": "BaCl2", "space_group": "Pnma", "share_of_atoms": 0.667, "formation_energy_eV_per_atom": -3.03, "structure_is_from": "the Materials Project"}, {"formula": "CaCl2", "space_group": "Pbca", "share_of_atoms": 0.333, "formation_energy_eV_per_atom": -2.808, "structure_is_by_analogy": true}], "energy_above_that_mixture_meV_per_atom": 45}, "notes_on_the_results": {"notes": ["Through its 8 Cl, Ba shares edges with 7 Ba and 5 Ca. Through its 8 Cl, Ca shares edges with 10 Ba and 2 Ca.", "The CaCl₂ in the mixture lies 10 meV per atom below a measured form, which is in space group Pnnm (COD 1011280).", "Another structure of this formula, one built by analogy in space group P2_1/c, lies 3 meV per atom below the crystal, which counts as a tie, and its volume is about 2% smaller.", "No moments survive from a start with parallel spins.", "The band gap is direct, at the zone-boundary point k = (0, 0, 1). Here k is in the reciprocal axes of the conventional cell."], "on_the_method": {"known_error": "On compounds with a large volume per atom in our tests, it missed measured formation enthalpies by 0.06 eV per atom and volumes by 1.7% on average. Its competing phases and elements may have used any of our builds. Put on one zero, their energies agreed within 0.13 meV per atom in nine of ten, but about one magnetic run in fifty ended in another state."}}, "run_times": {"relaxation_and_ground_state": ["The learned potential PET-MAD, first guess at the structure, which DFT may not use (9 atoms): 8 s on 4 vCPUs (AMD EPYC).", "r²SCAN+rVV10 single point, 2 runs (9 atoms): 12 s (144 k-points) and 19 s (48 k-points, spin-polarised) on 4 vCPUs (Intel Xeon).", "r²SCAN+rVV10 relaxation (9 atoms, 48 k-points, 4 steps): 14 s on 4 vCPUs (Intel Xeon).", "r²SCAN+rVV10 single point with band energies, 2 runs (9 atoms, 48 k-points): 11 s (bands at 9 k-points) and 19 s (bands at 42 k-points) on 4 vCPUs (Intel Xeon).", "Together these used 5.5 vCPU-minutes."]}}